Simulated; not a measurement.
{"formula": "NiCoTeO6", "space_group": "P4_2nm", "property": "a calculation that gave no result", "of": {"calculation": "a fit to the energies of spin orders", "settings": {"transition": "Curie"}}, "method": {"name": "a fit to the energies of spin orders, for the crystal as relaxed in r²SCAN+U (U = 2.4 eV on Ni and 2.3 eV on Co)", "program": "The DFT code for the ground state"}, "notes": ["The remaining notes are on the crystal's structure and ground state.", "In our tests on oxides, the gap in r²SCAN with a U missed measured ones by 0.5 eV on average, and was about as often too wide as too narrow.", "r²SCAN+U can choose the wrong magnetic order, or give one to a crystal that really has none."], "structure": {"cell": {"a": 4.483, "c": 8.998}, "sites": [["Ni", "2a", 0, 0, 0], ["Co", "2a", 0, 0, 0.3334], ["Te", "2a", 0, 0, 0.6674], ["O", "4c", 0.189, 0.189, 0.4979], ["O", "4c", 0.1956, 0.1956, 0.1712], ["O", "4c", 0.202, 0.202, 0.8305]], "relaxed_in": "r²SCAN+U (U = 2.4 eV on Ni and 2.3 eV on Co)", "starting_structure": "a calculated one from the Alexandria database"}, "ground_state": {"method": "r²SCAN+U", "program": "dft", "energy_above_hull_meV_per_atom": 48, "magnetic_order": "ferromagnetic"}, "notes_on_the_results": {"notes": ["The calculation in r²SCAN+U (U = 2.4 eV on Ni and 2.3 eV on Co) gave no ordering temperature. The couplings were to be fitted to the energies of collinear orders. 12 runs were made, in cells of up to 36 atoms, of which 4 are left out, for moments that changed their sizes or directions. The k-meshes have 147 to 216 points. That leaves too few to fix the couplings, so there are no values. Spins that turn over or change size with their order don't follow a Heisenberg model."]}, "run_times": {"this_calculation": ["r²SCAN+U single point, 2 runs (18 atoms, 216 k-points, spin-polarised): 57 to 66 s each on 4 vCPUs (AMD EPYC).", "r²SCAN+U single point, 10 runs (spin-polarised): from 29 s (18 atoms, 216 k-points) to 85 s (36 atoms, 147 k-points) on 16 vCPUs (AMD EPYC), summing to 7.8 min.", "Together these used 2.2 vCPU-hours."]}}